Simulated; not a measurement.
{"series": "A molecule breaks one of a surface atom's bonds (the etchant: H₂O; the proton's relay: none; the surface: β-Si₃N₄(0001) with 6.0 NH₂ and 6.0 NH per nm²; the site: 1; the atom's end groups at first: F; the reacting element: Zr; the kind of bond: one to the solid; the earlier steps' gas: HF)", "what_changes": "the number of earlier steps on that atom", "about": "These values are gathered from the members' own records, and the series may have further members that aren't given here. A pair of members is compared in the methods that have both. The methods disagree on it if two put it in opposite orders, each by more than any stated margin, and it's otherwise too close to tell if one is within that margin. Signs are counted likewise. A percentage is null where the mean size is within the margin. Agreement between methods doesn't show that they're right.", "quantities": [{"quantity": "the barrier from the lowest earlier minimum on the surface to the saddle, in eV", "methods_and_checks": [{"for": ["0, (*N)₂(*NH)ZrF, bond to *NH (a back bond)", "1, (*N)₂ZrF₂, bond to *N (a back bond)"], "about": "Plane-wave PAW DFT on slabs in VASP 6.6.1, with no zero-point terms. A learned potential proposed the structures, r²SCAN+rVV10 converged them, and any other method is a single point on those. Where 17 saddles from the same search were set against experiments, mostly for small molecules on silicon and metals, r²SCAN+rVV10's energy from the gas was off by 0.38 eV on average (70% of their mean size), and too low in 16. Against seven measured activation energies of eliminations from silanes, halodisilanes and germanes in the gas, r²SCAN+rVV10 with zero-point terms was off by 0.18 eV on average (8%), and missed our mark on the changes between like reactions (0.28 eV off, or about 100% of their mean size). On those molecules ωB97M-V (7%) and CCSD(T) (5%) met our marks. The highest step of one atom's removal didn't predict the measured activation energies of eight whole etches of Si and SiO₂, and missed our mark. Three of those, all by halogens or their atoms, had a stage for which no path to a stable product was found, and the other five were off by 0.8 eV on average (about 80%). These checks, and any counts of repeated searches, are from calculations in our DFT code, another code. The quickest 26 of 28 steps that were searched afresh in both codes had the same sort of outcome, though in one a search found only a part of the path. Their r²SCAN+rVV10 barriers and other energies differed by a mean 0.018 eV (under 2%), and by at most 0.05 eV but for two reaction energies (0.13 and 0.28 eV), whose searches probably found different products. The other 2 weren't compared. RPBE has no dispersion term, so can put a state that dispersion binds, as it does a large adsorbed molecule, far too high. The methods' agreement is therefore also counted without it."}, {"for": ["2, (*N)ZrF₃, bond to *N (a back bond)"], "about": "Plane-wave PAW DFT on slabs in VASP 6.6.1, with no zero-point terms. A learned potential proposed the structures, r²SCAN+rVV10 converged them, and any other method is a single point on those. Where 17 saddles from the same search were set against experiments, mostly for small molecules on silicon and metals, r²SCAN+rVV10's energy from the gas was off by 0.38 eV on average (70% of their mean size), and too low in 16. Against seven measured activation energies of eliminations from silanes, halodisilanes and germanes in the gas, r²SCAN+rVV10 with zero-point terms was off by 0.18 eV on average (8%), and missed our mark on the changes between like reactions (0.28 eV off, or about 100% of their mean size). On those molecules ωB97M-V (7%) and CCSD(T) (5%) met our marks. The highest step of one atom's removal didn't predict the measured activation energies of eight whole etches of Si and SiO₂, and missed our mark. Three of those, all by halogens or their atoms, had a stage for which no path to a stable product was found, and the other five were off by 0.8 eV on average (about 80%). These checks, and any counts of repeated searches, are from calculations in our DFT code, another code. The quickest 26 of 28 steps that were searched afresh in both codes had the same sort of outcome, though in one a search found only a part of the path. Their r²SCAN+rVV10 barriers and other energies differed by a mean 0.018 eV (under 2%), and by at most 0.05 eV but for two reaction energies (0.13 and 0.28 eV), whose searches probably found different products. The other 2 weren't compared. RPBE has no dispersion term, so can put a state that dispersion binds, as it does a large adsorbed molecule, far too high. The methods' agreement is therefore also counted without it. A value “on a cluster” is a hybrid's on the slab, corrected to the named method on a cluster that is cut from it, and so isn't independent of that hybrid's."}], "members": [{"member": "0, (*N)₂(*NH)ZrF, bond to *NH (a back bond)", "note": "Its own record lists a doubt. The bond may stay as a dative one, so this is an addition across it.", "r²SCAN+rVV10": 0.44, "HSE06-D3(BJ)": 0.46, "rev-vdW-DF2": 0.43, "RPBE": 0.47}, {"member": "1, (*N)₂ZrF₂, bond to *N (a back bond)", "note": "Its own record lists a doubt.", "r²SCAN+rVV10": 1.32, "HSE06-D3(BJ)": 1.38, "rev-vdW-DF2": 1.33, "RPBE": 1.81}, {"member": "2, (*N)ZrF₃, bond to *N (a back bond)", "note": "Its own record lists a doubt.", "r²SCAN+rVV10": 0.63, "HSE06-D3(BJ)": 0.6, "rev-vdW-DF2": 0.58, "RPBE": 0.73, "ωB97M-V on a cluster": 0.73}], "agreement": {"margin": 0.03, "all methods but RPBE and ωB97M-V on a cluster": {"on_each_member's_sign": {"agree": 3, "disagree": 0}, "on_each_pair's_order": {"agree": 3, "disagree": 0}}, "all methods": {"on_each_member's_sign": {"agree": 3, "disagree": 0}, "on_each_pair's_order": {"agree": 3, "disagree": 0}}, "HSE06-D3(BJ) against r²SCAN+rVV10": {"on_each_member's_sign": {"agree": 3, "disagree": 0}, "on_each_pair's_order": {"agree": 3, "disagree": 0}, "mean_difference": 0.0167, "mean_absolute_difference_as_percent_of_the_mean_size": 4.6, "mean_absolute_difference_in_changes_between_members_as_percent_of_their_mean_size": 10.2}, "rev-vdW-DF2 against r²SCAN+rVV10": {"on_each_member's_sign": {"agree": 3, "disagree": 0}, "on_each_pair's_order": {"agree": 3, "disagree": 0}, "mean_difference": -0.0167, "mean_absolute_difference_as_percent_of_the_mean_size": 2.9, "mean_absolute_difference_in_changes_between_members_as_percent_of_their_mean_size": 6.8}, "RPBE against r²SCAN+rVV10": {"on_each_member's_sign": {"agree": 3, "disagree": 0}, "on_each_pair's_order": {"agree": 3, "disagree": 0}, "mean_difference": 0.207, "mean_absolute_difference_as_percent_of_the_mean_size": 25.9, "mean_absolute_difference_in_changes_between_members_as_percent_of_their_mean_size": 52.3}}}, {"quantity": "the largest rise on the whole way from the reactants to the products, any desorption included, in eV", "methods_and_checks": [{"for": ["0, (*N)₂(*NH)ZrF, bond to *NH (a back bond)", "1, (*N)₂ZrF₂, bond to *N (a back bond)"], "about": "Plane-wave PAW DFT on slabs in VASP 6.6.1, with no zero-point terms. A learned potential proposed the structures, r²SCAN+rVV10 converged them, and any other method is a single point on those. Where 17 saddles from the same search were set against experiments, mostly for small molecules on silicon and metals, r²SCAN+rVV10's energy from the gas was off by 0.38 eV on average (70% of their mean size), and too low in 16. Against seven measured activation energies of eliminations from silanes, halodisilanes and germanes in the gas, r²SCAN+rVV10 with zero-point terms was off by 0.18 eV on average (8%), and missed our mark on the changes between like reactions (0.28 eV off, or about 100% of their mean size). On those molecules ωB97M-V (7%) and CCSD(T) (5%) met our marks. The highest step of one atom's removal didn't predict the measured activation energies of eight whole etches of Si and SiO₂, and missed our mark. Three of those, all by halogens or their atoms, had a stage for which no path to a stable product was found, and the other five were off by 0.8 eV on average (about 80%). These checks, and any counts of repeated searches, are from calculations in our DFT code, another code. The quickest 26 of 28 steps that were searched afresh in both codes had the same sort of outcome, though in one a search found only a part of the path. Their r²SCAN+rVV10 barriers and other energies differed by a mean 0.018 eV (under 2%), and by at most 0.05 eV but for two reaction energies (0.13 and 0.28 eV), whose searches probably found different products. The other 2 weren't compared. RPBE has no dispersion term, so can put a state that dispersion binds, as it does a large adsorbed molecule, far too high. The methods' agreement is therefore also counted without it."}, {"for": ["2, (*N)ZrF₃, bond to *N (a back bond)"], "about": "Plane-wave PAW DFT on slabs in VASP 6.6.1, with no zero-point terms. A learned potential proposed the structures, r²SCAN+rVV10 converged them, and any other method is a single point on those. Where 17 saddles from the same search were set against experiments, mostly for small molecules on silicon and metals, r²SCAN+rVV10's energy from the gas was off by 0.38 eV on average (70% of their mean size), and too low in 16. Against seven measured activation energies of eliminations from silanes, halodisilanes and germanes in the gas, r²SCAN+rVV10 with zero-point terms was off by 0.18 eV on average (8%), and missed our mark on the changes between like reactions (0.28 eV off, or about 100% of their mean size). On those molecules ωB97M-V (7%) and CCSD(T) (5%) met our marks. The highest step of one atom's removal didn't predict the measured activation energies of eight whole etches of Si and SiO₂, and missed our mark. Three of those, all by halogens or their atoms, had a stage for which no path to a stable product was found, and the other five were off by 0.8 eV on average (about 80%). These checks, and any counts of repeated searches, are from calculations in our DFT code, another code. The quickest 26 of 28 steps that were searched afresh in both codes had the same sort of outcome, though in one a search found only a part of the path. Their r²SCAN+rVV10 barriers and other energies differed by a mean 0.018 eV (under 2%), and by at most 0.05 eV but for two reaction energies (0.13 and 0.28 eV), whose searches probably found different products. The other 2 weren't compared. RPBE has no dispersion term, so can put a state that dispersion binds, as it does a large adsorbed molecule, far too high. The methods' agreement is therefore also counted without it. A value “on a cluster” is a hybrid's on the slab, corrected to the named method on a cluster that is cut from it, and so isn't independent of that hybrid's."}], "members": [{"member": "0, (*N)₂(*NH)ZrF, bond to *NH (a back bond)", "note": "Its own record lists a doubt. The bond may stay as a dative one, so this is an addition across it.", "r²SCAN+rVV10": 0.44, "HSE06-D3(BJ)": 0.46, "rev-vdW-DF2": 0.43, "RPBE": 0.47}, {"member": "1, (*N)₂ZrF₂, bond to *N (a back bond)", "note": "Its own record lists a doubt.", "r²SCAN+rVV10": 1.32, "HSE06-D3(BJ)": 1.38, "rev-vdW-DF2": 1.33, "RPBE": 1.81}, {"member": "2, (*N)ZrF₃, bond to *N (a back bond)", "note": "Its own record lists a doubt.", "r²SCAN+rVV10": 1.87, "HSE06-D3(BJ)": 1.8, "rev-vdW-DF2": 1.52, "RPBE": 0.73, "ωB97M-V on a cluster": 1.9}], "agreement": {"margin": 0.03, "all methods but RPBE and ωB97M-V on a cluster": {"on_each_member's_sign": {"agree": 3, "disagree": 0}, "on_each_pair's_order": {"agree": 3, "disagree": 0}}, "all methods": {"on_each_member's_sign": {"agree": 3, "disagree": 0}, "on_each_pair's_order": {"agree": 2, "disagree": 1}}, "HSE06-D3(BJ) against r²SCAN+rVV10": {"on_each_member's_sign": {"agree": 3, "disagree": 0}, "on_each_pair's_order": {"agree": 3, "disagree": 0}, "mean_difference": 0.00333, "mean_absolute_difference_as_percent_of_the_mean_size": 4.1, "mean_absolute_difference_in_changes_between_members_as_percent_of_their_mean_size": 9.1}, "rev-vdW-DF2 against r²SCAN+rVV10": {"on_each_member's_sign": {"agree": 3, "disagree": 0}, "on_each_pair's_order": {"agree": 3, "disagree": 0}, "mean_difference": -0.117, "mean_absolute_difference_as_percent_of_the_mean_size": 10.2, "mean_absolute_difference_in_changes_between_members_as_percent_of_their_mean_size": 25.2}, "RPBE against r²SCAN+rVV10": {"on_each_member's_sign": {"agree": 3, "disagree": 0}, "on_each_pair's_order": {"agree": 2, "disagree": 1}, "mean_difference": -0.207, "mean_absolute_difference_as_percent_of_the_mean_size": 45.7, "mean_absolute_difference_in_changes_between_members_as_percent_of_their_mean_size": 114.0}}}, {"quantity": "the saddle's energy from the gas, in eV", "methods_and_checks": [{"for": ["0, (*N)₂(*NH)ZrF, bond to *NH (a back bond)", "1, (*N)₂ZrF₂, bond to *N (a back bond)"], "about": "Plane-wave PAW DFT on slabs in VASP 6.6.1, with no zero-point terms. A learned potential proposed the structures, r²SCAN+rVV10 converged them, and any other method is a single point on those. Where 17 saddles from the same search were set against experiments, mostly for small molecules on silicon and metals, r²SCAN+rVV10's energy from the gas was off by 0.38 eV on average (70% of their mean size), and too low in 16. Against seven measured activation energies of eliminations from silanes, halodisilanes and germanes in the gas, r²SCAN+rVV10 with zero-point terms was off by 0.18 eV on average (8%), and missed our mark on the changes between like reactions (0.28 eV off, or about 100% of their mean size). On those molecules ωB97M-V (7%) and CCSD(T) (5%) met our marks. The highest step of one atom's removal didn't predict the measured activation energies of eight whole etches of Si and SiO₂, and missed our mark. Three of those, all by halogens or their atoms, had a stage for which no path to a stable product was found, and the other five were off by 0.8 eV on average (about 80%). These checks, and any counts of repeated searches, are from calculations in our DFT code, another code. The quickest 26 of 28 steps that were searched afresh in both codes had the same sort of outcome, though in one a search found only a part of the path. Their r²SCAN+rVV10 barriers and other energies differed by a mean 0.018 eV (under 2%), and by at most 0.05 eV but for two reaction energies (0.13 and 0.28 eV), whose searches probably found different products. The other 2 weren't compared. RPBE has no dispersion term, so can put a state that dispersion binds, as it does a large adsorbed molecule, far too high. The methods' agreement is therefore also counted without it."}, {"for": ["2, (*N)ZrF₃, bond to *N (a back bond)"], "about": "Plane-wave PAW DFT on slabs in VASP 6.6.1, with no zero-point terms. A learned potential proposed the structures, r²SCAN+rVV10 converged them, and any other method is a single point on those. Where 17 saddles from the same search were set against experiments, mostly for small molecules on silicon and metals, r²SCAN+rVV10's energy from the gas was off by 0.38 eV on average (70% of their mean size), and too low in 16. Against seven measured activation energies of eliminations from silanes, halodisilanes and germanes in the gas, r²SCAN+rVV10 with zero-point terms was off by 0.18 eV on average (8%), and missed our mark on the changes between like reactions (0.28 eV off, or about 100% of their mean size). On those molecules ωB97M-V (7%) and CCSD(T) (5%) met our marks. The highest step of one atom's removal didn't predict the measured activation energies of eight whole etches of Si and SiO₂, and missed our mark. Three of those, all by halogens or their atoms, had a stage for which no path to a stable product was found, and the other five were off by 0.8 eV on average (about 80%). These checks, and any counts of repeated searches, are from calculations in our DFT code, another code. The quickest 26 of 28 steps that were searched afresh in both codes had the same sort of outcome, though in one a search found only a part of the path. Their r²SCAN+rVV10 barriers and other energies differed by a mean 0.018 eV (under 2%), and by at most 0.05 eV but for two reaction energies (0.13 and 0.28 eV), whose searches probably found different products. The other 2 weren't compared. RPBE has no dispersion term, so can put a state that dispersion binds, as it does a large adsorbed molecule, far too high. The methods' agreement is therefore also counted without it. A value “on a cluster” is a hybrid's on the slab, corrected to the named method on a cluster that is cut from it, and so isn't independent of that hybrid's."}], "members": [{"member": "0, (*N)₂(*NH)ZrF, bond to *NH (a back bond)", "note": "Its own record lists a doubt. The bond may stay as a dative one, so this is an addition across it.", "r²SCAN+rVV10": -0.37, "HSE06-D3(BJ)": -0.21, "rev-vdW-DF2": -0.23, "RPBE": 0.46}, {"member": "1, (*N)₂ZrF₂, bond to *N (a back bond)", "note": "Its own record lists a doubt.", "r²SCAN+rVV10": 0.64, "HSE06-D3(BJ)": 0.77, "rev-vdW-DF2": 0.74, "RPBE": 1.59}, {"member": "2, (*N)ZrF₃, bond to *N (a back bond)", "note": "Its own record lists a doubt.", "r²SCAN+rVV10": 0.01, "HSE06-D3(BJ)": 0.17, "rev-vdW-DF2": 0.1, "RPBE": 0.7, "ωB97M-V on a cluster": 0.22}], "agreement": {"margin": 0.03, "all methods but RPBE and ωB97M-V on a cluster": {"on_each_member's_sign": {"agree": 2, "disagree": 0, "too_close_to_tell": 1}, "on_each_pair's_order": {"agree": 3, "disagree": 0}}, "all methods": {"on_each_member's_sign": {"agree": 1, "disagree": 1, "too_close_to_tell": 1}, "on_each_pair's_order": {"agree": 3, "disagree": 0}}, "HSE06-D3(BJ) against r²SCAN+rVV10": {"on_each_member's_sign": {"agree": 2, "disagree": 0, "too_close_to_tell": 1}, "on_each_pair's_order": {"agree": 3, "disagree": 0}, "mean_difference": 0.15, "mean_absolute_difference_as_percent_of_the_mean_size": 44.1, "mean_absolute_difference_in_changes_between_members_as_percent_of_their_mean_size": 3.0}, "rev-vdW-DF2 against r²SCAN+rVV10": {"on_each_member's_sign": {"agree": 2, "disagree": 0, "too_close_to_tell": 1}, "on_each_pair's_order": {"agree": 3, "disagree": 0}, "mean_difference": 0.11, "mean_absolute_difference_as_percent_of_the_mean_size": 32.4, "mean_absolute_difference_in_changes_between_members_as_percent_of_their_mean_size": 5.0}, "RPBE against r²SCAN+rVV10": {"on_each_member's_sign": {"agree": 1, "disagree": 1, "too_close_to_tell": 1}, "on_each_pair's_order": {"agree": 3, "disagree": 0}, "mean_difference": 0.823, "mean_absolute_difference_as_percent_of_the_mean_size": 242.2, "mean_absolute_difference_in_changes_between_members_as_percent_of_their_mean_size": 25.7}}}, {"quantity": "the adsorption energy, in eV", "methods_and_checks": [{"for": ["0, (*N)₂(*NH)ZrF, bond to *NH (a back bond)", "1, (*N)₂ZrF₂, bond to *N (a back bond)"], "about": "Plane-wave PAW DFT on slabs in VASP 6.6.1, with no zero-point terms. A learned potential proposed the structures, r²SCAN+rVV10 converged them, and any other method is a single point on those. Where 17 saddles from the same search were set against experiments, mostly for small molecules on silicon and metals, r²SCAN+rVV10's energy from the gas was off by 0.38 eV on average (70% of their mean size), and too low in 16. Against seven measured activation energies of eliminations from silanes, halodisilanes and germanes in the gas, r²SCAN+rVV10 with zero-point terms was off by 0.18 eV on average (8%), and missed our mark on the changes between like reactions (0.28 eV off, or about 100% of their mean size). On those molecules ωB97M-V (7%) and CCSD(T) (5%) met our marks. The highest step of one atom's removal didn't predict the measured activation energies of eight whole etches of Si and SiO₂, and missed our mark. Three of those, all by halogens or their atoms, had a stage for which no path to a stable product was found, and the other five were off by 0.8 eV on average (about 80%). These checks, and any counts of repeated searches, are from calculations in our DFT code, another code. The quickest 26 of 28 steps that were searched afresh in both codes had the same sort of outcome, though in one a search found only a part of the path. Their r²SCAN+rVV10 barriers and other energies differed by a mean 0.018 eV (under 2%), and by at most 0.05 eV but for two reaction energies (0.13 and 0.28 eV), whose searches probably found different products. The other 2 weren't compared. RPBE has no dispersion term, so can put a state that dispersion binds, as it does a large adsorbed molecule, far too high. The methods' agreement is therefore also counted without it."}, {"for": ["2, (*N)ZrF₃, bond to *N (a back bond)"], "about": "Plane-wave PAW DFT on slabs in VASP 6.6.1, with no zero-point terms. A learned potential proposed the structures, r²SCAN+rVV10 converged them, and any other method is a single point on those. Where 17 saddles from the same search were set against experiments, mostly for small molecules on silicon and metals, r²SCAN+rVV10's energy from the gas was off by 0.38 eV on average (70% of their mean size), and too low in 16. Against seven measured activation energies of eliminations from silanes, halodisilanes and germanes in the gas, r²SCAN+rVV10 with zero-point terms was off by 0.18 eV on average (8%), and missed our mark on the changes between like reactions (0.28 eV off, or about 100% of their mean size). On those molecules ωB97M-V (7%) and CCSD(T) (5%) met our marks. The highest step of one atom's removal didn't predict the measured activation energies of eight whole etches of Si and SiO₂, and missed our mark. Three of those, all by halogens or their atoms, had a stage for which no path to a stable product was found, and the other five were off by 0.8 eV on average (about 80%). These checks, and any counts of repeated searches, are from calculations in our DFT code, another code. The quickest 26 of 28 steps that were searched afresh in both codes had the same sort of outcome, though in one a search found only a part of the path. Their r²SCAN+rVV10 barriers and other energies differed by a mean 0.018 eV (under 2%), and by at most 0.05 eV but for two reaction energies (0.13 and 0.28 eV), whose searches probably found different products. The other 2 weren't compared. RPBE has no dispersion term, so can put a state that dispersion binds, as it does a large adsorbed molecule, far too high. The methods' agreement is therefore also counted without it. A value “on a cluster” is a hybrid's on the slab, corrected to the named method on a cluster that is cut from it, and so isn't independent of that hybrid's."}], "members": [{"member": "0, (*N)₂(*NH)ZrF, bond to *NH (a back bond)", "note": "Its own record lists a doubt. The bond may stay as a dative one, so this is an addition across it.", "r²SCAN+rVV10": -0.81, "HSE06-D3(BJ)": -0.67, "rev-vdW-DF2": -0.66, "RPBE": -0.01}, {"member": "1, (*N)₂ZrF₂, bond to *N (a back bond)", "note": "Its own record lists a doubt.", "r²SCAN+rVV10": -0.68, "HSE06-D3(BJ)": -0.61, "rev-vdW-DF2": -0.58, "RPBE": -0.22}, {"member": "2, (*N)ZrF₃, bond to *N (a back bond)", "note": "Its own record lists a doubt.", "r²SCAN+rVV10": -0.62, "HSE06-D3(BJ)": -0.43, "rev-vdW-DF2": -0.48, "RPBE": -0.03, "ωB97M-V on a cluster": -0.51}], "agreement": {"margin": 0.03, "all methods but RPBE and ωB97M-V on a cluster": {"on_each_member's_sign": {"agree": 3, "disagree": 0}, "on_each_pair's_order": {"agree": 3, "disagree": 0}}, "all methods": {"on_each_member's_sign": {"agree": 1, "disagree": 0, "too_close_to_tell": 2}, "on_each_pair's_order": {"agree": 1, "disagree": 1, "too_close_to_tell": 1}}, "HSE06-D3(BJ) against r²SCAN+rVV10": {"on_each_member's_sign": {"agree": 3, "disagree": 0}, "on_each_pair's_order": {"agree": 3, "disagree": 0}, "mean_difference": 0.133, "mean_absolute_difference_as_percent_of_the_mean_size": 19.0, "mean_absolute_difference_in_changes_between_members_as_percent_of_their_mean_size": 63.2}, "rev-vdW-DF2 against r²SCAN+rVV10": {"on_each_member's_sign": {"agree": 3, "disagree": 0}, "on_each_pair's_order": {"agree": 3, "disagree": 0}, "mean_difference": 0.13, "mean_absolute_difference_as_percent_of_the_mean_size": 18.5, "mean_absolute_difference_in_changes_between_members_as_percent_of_their_mean_size": 26.3}, "RPBE against r²SCAN+rVV10": {"on_each_member's_sign": {"agree": 1, "disagree": 0, "too_close_to_tell": 2}, "on_each_pair's_order": {"agree": 1, "disagree": 1, "too_close_to_tell": 1}, "mean_difference": 0.617, "mean_absolute_difference_as_percent_of_the_mean_size": 87.7, "mean_absolute_difference_in_changes_between_members_as_percent_of_their_mean_size": 178.9}}}, {"quantity": "the reaction energy, in eV", "methods_and_checks": [{"for": ["0, (*N)₂(*NH)ZrF, bond to *NH (a back bond)", "1, (*N)₂ZrF₂, bond to *N (a back bond)"], "about": "Plane-wave PAW DFT on slabs in VASP 6.6.1, with no zero-point terms. A learned potential proposed the structures, r²SCAN+rVV10 converged them, and any other method is a single point on those. Where 17 saddles from the same search were set against experiments, mostly for small molecules on silicon and metals, r²SCAN+rVV10's energy from the gas was off by 0.38 eV on average (70% of their mean size), and too low in 16. Against seven measured activation energies of eliminations from silanes, halodisilanes and germanes in the gas, r²SCAN+rVV10 with zero-point terms was off by 0.18 eV on average (8%), and missed our mark on the changes between like reactions (0.28 eV off, or about 100% of their mean size). On those molecules ωB97M-V (7%) and CCSD(T) (5%) met our marks. The highest step of one atom's removal didn't predict the measured activation energies of eight whole etches of Si and SiO₂, and missed our mark. Three of those, all by halogens or their atoms, had a stage for which no path to a stable product was found, and the other five were off by 0.8 eV on average (about 80%). These checks, and any counts of repeated searches, are from calculations in our DFT code, another code. The quickest 26 of 28 steps that were searched afresh in both codes had the same sort of outcome, though in one a search found only a part of the path. Their r²SCAN+rVV10 barriers and other energies differed by a mean 0.018 eV (under 2%), and by at most 0.05 eV but for two reaction energies (0.13 and 0.28 eV), whose searches probably found different products. The other 2 weren't compared. RPBE has no dispersion term, so can put a state that dispersion binds, as it does a large adsorbed molecule, far too high. The methods' agreement is therefore also counted without it."}, {"for": ["2, (*N)ZrF₃, bond to *N (a back bond)"], "about": "Plane-wave PAW DFT on slabs in VASP 6.6.1, with no zero-point terms. A learned potential proposed the structures, r²SCAN+rVV10 converged them, and any other method is a single point on those. Where 17 saddles from the same search were set against experiments, mostly for small molecules on silicon and metals, r²SCAN+rVV10's energy from the gas was off by 0.38 eV on average (70% of their mean size), and too low in 16. Against seven measured activation energies of eliminations from silanes, halodisilanes and germanes in the gas, r²SCAN+rVV10 with zero-point terms was off by 0.18 eV on average (8%), and missed our mark on the changes between like reactions (0.28 eV off, or about 100% of their mean size). On those molecules ωB97M-V (7%) and CCSD(T) (5%) met our marks. The highest step of one atom's removal didn't predict the measured activation energies of eight whole etches of Si and SiO₂, and missed our mark. Three of those, all by halogens or their atoms, had a stage for which no path to a stable product was found, and the other five were off by 0.8 eV on average (about 80%). These checks, and any counts of repeated searches, are from calculations in our DFT code, another code. The quickest 26 of 28 steps that were searched afresh in both codes had the same sort of outcome, though in one a search found only a part of the path. Their r²SCAN+rVV10 barriers and other energies differed by a mean 0.018 eV (under 2%), and by at most 0.05 eV but for two reaction energies (0.13 and 0.28 eV), whose searches probably found different products. The other 2 weren't compared. RPBE has no dispersion term, so can put a state that dispersion binds, as it does a large adsorbed molecule, far too high. The methods' agreement is therefore also counted without it. A value “on a cluster” is a hybrid's on the slab, corrected to the named method on a cluster that is cut from it, and so isn't independent of that hybrid's."}], "members": [{"member": "0, (*N)₂(*NH)ZrF, bond to *NH (a back bond)", "note": "Its own record lists a doubt. The bond may stay as a dative one, so this is an addition across it.", "r²SCAN+rVV10": -1.14, "HSE06-D3(BJ)": -0.98, "rev-vdW-DF2": -0.97, "RPBE": -0.36}, {"member": "1, (*N)₂ZrF₂, bond to *N (a back bond)", "note": "Its own record lists a doubt. It's to the lowest product found. The path's own is -0.70 eV in r²SCAN+rVV10. The lowest product also has Zr85–N148 formed, and Zr85–N100 and Zr85–N103 parted, which its energy includes.", "r²SCAN+rVV10": -0.95, "HSE06-D3(BJ)": -0.83, "rev-vdW-DF2": -0.88, "RPBE": -0.63}, {"member": "2, (*N)ZrF₃, bond to *N (a back bond)", "note": "Its own record lists a doubt.", "r²SCAN+rVV10": 0.86, "HSE06-D3(BJ)": 1.0, "rev-vdW-DF2": 0.67, "RPBE": -0.14, "ωB97M-V on a cluster": 1.0}], "agreement": {"margin": 0.03, "all methods but RPBE and ωB97M-V on a cluster": {"on_each_member's_sign": {"agree": 3, "disagree": 0}, "on_each_pair's_order": {"agree": 3, "disagree": 0}}, "all methods": {"on_each_member's_sign": {"agree": 2, "disagree": 1}, "on_each_pair's_order": {"agree": 2, "disagree": 1}}, "HSE06-D3(BJ) against r²SCAN+rVV10": {"on_each_member's_sign": {"agree": 3, "disagree": 0}, "on_each_pair's_order": {"agree": 3, "disagree": 0}, "mean_difference": 0.14, "mean_absolute_difference_as_percent_of_the_mean_size": 14.2, "mean_absolute_difference_in_changes_between_members_as_percent_of_their_mean_size": 2.0}, "rev-vdW-DF2 against r²SCAN+rVV10": {"on_each_member's_sign": {"agree": 3, "disagree": 0}, "on_each_pair's_order": {"agree": 3, "disagree": 0}, "mean_difference": 0.0167, "mean_absolute_difference_as_percent_of_the_mean_size": 14.6, "mean_absolute_difference_in_changes_between_members_as_percent_of_their_mean_size": 18.0}, "RPBE against r²SCAN+rVV10": {"on_each_member's_sign": {"agree": 2, "disagree": 1}, "on_each_pair's_order": {"agree": 2, "disagree": 1}, "mean_difference": 0.0333, "mean_absolute_difference_as_percent_of_the_mean_size": 71.2, "mean_absolute_difference_in_changes_between_members_as_percent_of_their_mean_size": 89.0}}}]}